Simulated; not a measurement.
{"formula": "Ba4LaNb3O12", "space_group": "Fmm2", "property": "relaxed structure and formation energy", "method": {"name": "r²SCAN", "program": "dft", "known_error": "On oxides and halides in our tests, it missed measured formation enthalpies by 0.07 eV per atom and volumes by 1% on average. Its competing phases and elements may have used any of our builds. Put on one zero, their energies agreed within 0.13 meV per atom in nine of ten, but about one magnetic run in fifty ended in another state."}, "notes": ["A learned potential took the relaxation's first steps, and DFT finished it. No distortion of lower symmetry was looked for, except any that an order of spins or orbitals brings, so the crystal may be unstable against one.", "The hull is built from a list of measured and predicted phases of these elements, in the same method. Most of those were relaxed by a learned potential and then loosely by DFT, which in a few left the potential's cell as it was.", "In our tests the cohesive energies of 22 transition metals missed by 0.4 eV per atom on average, and a compound carries its elements' errors in proportion.", "The states at the Fermi level are averaged over about 0.1 eV.", "A label such as Ba1 counts that element's sites, in the structure's order.", "The formation energy is relative to bcc Ba, double hcp La, bcc Nb and O₂ molecules.", "Our list of phases has no other structure of this formula, so none was compared.", "Without a U, r²SCAN can turn an insulating oxide or halide with moments into a metal.", "r²SCAN can give a metal moments that are too large, or that the real one lacks, and can choose the wrong order."], "structure": {"cell": {"a": 8.377, "b": 12.034, "c": 12.065}, "sites": [["Ba", "8b", 0.25, 0.25, 0], ["Ba", "8d", 0.2487, 0, 0.2449], ["La", "4a", 0, 0, 0.9978], ["Nb", "4a", 0, 0, 0.4933], ["Nb", "8c", 0, 0.2491, 0.7479], ["O", "8b", 0.25, 0.25, 0.2505], ["O", "8c", 0, 0.1231, 0.3747], ["O", "8c", 0, 0.1305, 0.1394], ["O", "8c", 0, 0.133, 0.6298], ["O", "8c", 0, 0.1407, 0.8694], ["O", "8d", 0.227, 0, 0.5166]], "relaxed_in": "r²SCAN", "before_relaxation": {"source": "a calculated one from the Alexandria database", "space_group": "Im-3m", "cell": {"a": 8.552}, "sites": [["Ba", "8c", 0.25, 0.25, 0.25], ["La", "2a", 0, 0, 0], ["Nb", "6b", 0, 0.5, 0.5], ["O", "12d", 0.25, 0, 0.5], ["O", "12e", 0.2694, 0, 0]]}}, "values": {"formation_energy_eV_per_atom": -3.134, "energy_above_hull_meV_per_atom": 71, "cohesive_energy_eV_per_atom": 6.41, "band_gap_eV": 0.0, "states_at_fermi_level_per_eV_per_atom": 0.15, "unenhanced_sommerfeld_coefficient_mJ_per_K2_per_mol_of_atoms": 0.36, "density_g_per_cm3": 6.33, "volume_Å3_per_atom": 15.2, "magnetic_order": "antiferromagnetic", "kind_of_order_is_decided_in_this_method": true, "net_moment_μB_per_formula_unit": 0.0, "dimensions_of_bonding": 3, "is_polar": true, "nearest_neighbours_Å": {"Nb–O": 1.92, "La–O": 2.3, "Ba–O": 2.76}, "neighbours": {"Ba1 and Ba2": "12 O at 2.76 to 3.28 Å [BaO₁₂ cuboctahedron]", "La": "6 O (4 at 2.30 and 2 at 2.32 Å) [LaO₆ octahedron, angles 85 to 95°]", "Nb1": "6 O (2 at 1.92, 2 at 2.06 and 2 at 2.30 Å) [NbO₆ octahedron, uneven bonds, angles 84 to 96°]", "Nb2": "6 O at 1.95 to 2.17 Å [NbO₆ octahedron, uneven bonds, angles 87 to 94°]", "O1 and O2": "2 Nb at 2.06 to 2.17 Å (178 to 179° apart) and 4 Ba at 3.00 to 3.02 Å", "O3, O5 and O6": "1 Nb at 1.92 to 1.96 Å, 1 La at 2.30 to 2.32 Å and 4 Ba at 2.76 to 3.28 Å", "O4": "2 Nb at 2.00 and 2.30 Å (180° apart) and 4 Ba (2 at 2.97 and 2 at 2.99 Å)"}, "shortest_distances_of_other_pairs_Å": {"Ba–La": 3.64, "Ba–Nb": 3.65}, "lowest_mixture_of_other_formulas": [{"formula": "BaNbO3", "space_group": "Pm-3m", "share_of_atoms": 0.5, "formation_energy_eV_per_atom": -3.116, "structure_is_from": "the Materials Project"}, {"formula": "Ba2LaNbO6", "space_group": "C2/m", "share_of_atoms": 0.5, "formation_energy_eV_per_atom": -3.296, "structure_is_from": "the Materials Project"}], "energy_above_that_mixture_meV_per_atom": 71}, "notes_on_the_results": {"notes": ["The crystal's relaxation began in space group Im-3m with 20 atoms in the primitive cell, and didn't keep that symmetry.", "Through its 12 O, each Ba shares faces with 6 Ba, 2 La and 6 Nb, and corners with 12 Ba. Through its 6 O, La shares faces with 8 Ba, and corners with 6 Nb. Through its 6 O, each Nb shares faces with 8 Ba, and corners with 2 La and 4 Nb (Nb–O–Nb 178 to 180°).", "Its Fermi level lies about 0.5 eV above a gap of about 3.0 eV, with 4 electrons between them for every 40 atoms."]}, "run_times": {"relaxation_and_ground_state": ["The learned potential PET-MAD, first guess at the structure, which DFT may not use (20 atoms): 13 s on 4 vCPUs (AMD EPYC).", "r²SCAN single point, 10 runs (20 atoms): from 9 s (4×4×4 k-mesh, light settings) to 36 s (4×4×4 k-mesh, spin-polarised, light settings) on 4 vCPUs, summing to 3.1 min.", "r²SCAN single point, 10 runs (spin-polarised): from 7 s (20 atoms, 7×7×7 k-mesh) to 83 s (40 atoms, 256 k-points) on 16 vCPUs, summing to 4.1 min.", "r²SCAN relaxation, 4 runs (spin-polarised): from 13 s (20 atoms, 5×5×5 k-mesh, 4 steps) to 3.1 min (40 atoms, 96 k-points, 12 steps) on 16 vCPUs (AMD EPYC), summing to 7.0 min.", "r²SCAN single point with band energies (40 atoms, 256 k-points, bands at 94 k-points, spin-polarised): 2.4 min on 16 vCPUs (AMD EPYC).", "Together these used 3.8 vCPU-hours."]}}